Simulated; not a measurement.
{"formula": "K2SeCl2F4", "space_group": "I4/mmm", "property": "band gap", "method": {"name": "HSE06, without phonons or spin–orbit coupling, but for the values that name the coupling", "program": "dft", "known_error": "In our tests on 150 semiconductors to which it gave 1 to 4 eV, HSE06 missed the measured gap by 0.3 eV on average, and was up to about 1 eV too narrow in ionic ones."}, "notes": ["HSE06's band edges were sought on its k-mesh, at points where the ground state's bands lie at or near their edges, and where its own levels pointed to a narrower gap. So a place that symmetry doesn't fix is usually taken from those bands, and is only rough.", "Coordinates of k are in the reciprocal axes of the conventional cell."], "structure": {"cell": {"a": 6.47, "c": 8.569}, "sites": [["K", "4d", 0, 0.5, 0.25], ["Se", "2a", 0, 0, 0], ["Cl", "4e", 0, 0, 0.2837], ["F", "8h", 0.2109, 0.2109, 0]], "relaxed_in": "r²SCAN", "starting_structure": "a calculated one from the Alexandria database"}, "values": {"band_gap_eV": 3.61, "gap_type": "indirect", "valence_top_at": "near k = (0, 0, 0.76)", "conduction_bottom_at": "zone-boundary point k = (0.5, 0, 0.5)", "least_direct_gap_eV": 3.74, "least_direct_gap_at": "zone-boundary point k = (0.5, 0, 0.5)", "band_gap_with_spin_orbit_eV": 3.6}, "ground_state": {"method": "r²SCAN", "program": "dft", "energy_above_hull_meV_per_atom": 73, "band_gap_eV": 2.89, "magnetic_order": "none"}, "notes_on_the_results": {"notes": ["The gap with spin–orbit coupling is HSE06's, less the 0.01 eV that the coupling takes from the gap in r²SCAN on this structure."]}, "run_times": {"this_property": ["HSE06 single point with band energies (9 atoms, 75 k-points, bands at 6 k-points): 21 s on 16 vCPUs (Intel Xeon).", "r²SCAN+SOC single point with band energies (9 atoms, 75 k-points, with a search for the band edges over many further k-points): 3.0 min on 16 vCPUs (Intel Xeon).", "Together these used 54 vCPU-minutes.", "Of these, the runs added for a study of the band edges with spin–orbit coupling (methods run: r²SCAN+SOC) used 48 vCPU-minutes.", "A calculation may also rest on runs that weren't added for it."]}}